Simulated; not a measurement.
{"reaction": "[GaCl2I]2 → 2 GaCl2I", "what": "Splitting the dimer of dichloroiodogallium, in the gas", "about": "Each species is calculated as one uncharged molecule in vacuum, in its lowest form found, whatever its form in a real solid, liquid or vapour. Molecules are chosen to fill series, and some have never been made.", "series": ["Splitting the dimer of MCl2I, in the gas", "Splitting the dimer of GaIZ2, in the gas", "Splitting the dimer of GaCl2Z, in the gas"], "method": {"program": "The DFT code, in Gaussian basis sets, with all electrons and scalar relativity (X2C).", "structures": "Shapes, conformers and spins were searched with the learned potential OrbMol-v2. The lowest few of each spin were then relaxed in PBE0-D3(BJ), which also gave the harmonic vibrations. That used x2c-TZVPPall on C and H, and the energies' basis on other atoms.", "energies": "Single points on those structures, each with a search for lower electronic states, in x2c-TZVPPall (quadruple zeta from K on) with added diffuse functions, and with no counterpoise correction. Open shells are unrestricted, and so is a singlet where that lowers it. Each species has the spin that is lowest in ωB97M-V, which is the main method. ωB97M(2) is a double hybrid.", "CCSD(T)": "On restricted Hartree–Fock orbitals, in x2c-TZVPPall, plus MP2's change on going to x2c-QZVPPall with added diffuse functions. Hf to Hg instead have cc-pwCVTZ-PP and cc-pwCVQZ-PP, with core potentials. The valence is correlated, with any shells just under it, and the rest is frozen. It isn't extrapolated to a complete basis.", "thermal_terms": "An ideal gas at 1 bar, of rigid rotors with PBE0-D3(BJ)'s unscaled harmonic vibrations. The entropy of modes under about 100 cm⁻¹ is damped by Grimme's formula. Only one conformer counts, so entropies and free energies of floppy molecules are rough. All the methods share these terms, and the spin–orbit shift.", "charges_and_bond_orders": "Intrinsic charges and spin populations come from the DFT code's own form of intrinsic atomic orbitals, and bond orders are Wiberg–Mayer indices in similar orbitals.", "spin_orbit_coupling": "Its shift is that of self-consistent two-component PBE0, in a triple-zeta basis with spin–orbit core potentials on heavy atoms. A light degenerate radical has its first-order lowering instead, and a free F, Cl or Br atom has its hydride's shift plus that lowering (an atom's from the DFT code's built-in PBE atom)."}, "check_against_measurements": "On 20 measured enthalpies of splitting dimers (halides of Li, Na, K, Al, Ga, In, Sn and Fe, and Al2Me6), ωB97M-V is off by a mean of 5 kJ/mol (3.1%), and passes the marks that were set beforehand. Its changes between like molecules are 14% off, and 28 of the 28 clear ones have the right sign. The other methods' mean errors are PBE0-D3(BJ) 3.7%, r²SCAN-D4 3.7%, ωB97M(2) 2.9%, CCSD(T) 1.5% on 12. CCSD(T)'s leaves out 2 cases with a free Cu atom or opposed spins, withheld by a rule made after this check showed that such values can be far off.", "check_of_the_search": "Of 139 random reactions that were searched again, with 2.5 times the effort and other random starts, 0 of 263 species and 2 of 32 saddles came out over 4 kJ/mol lower. The largest fall in a barrier was 41 kJ/mol (13%). The reaction enthalpies moved by a mean of 0.1 kJ/mol (0.04%). That leaves out 1 whose repeat hadn't ended.", "products_less_reactants": {"enthalpy_at_298_K_kJ_per_mol": {"ωB97M-V": 90.6, "PBE0-D3(BJ)": 92.4, "r²SCAN-D4": 91.1, "ωB97M(2)": 92.3, "CCSD(T)": 91.1}, "agreement": "The 5 values agree on its sign. They span 2 kJ/mol, or 2% of ωB97M-V's.", "its_parts_kJ_per_mol": {"ωB97M-V electronic energy": 95.6, "spin–orbit shift": -0.2, "PBE0-D3(BJ) zero-point energy": -2.6, "heating to 298 K": -2.2}, "PBE0-D3(BJ)_entropy_at_298_K_J_per_mol_K": 183, "ωB97M-V_Gibbs_energy_at_1_bar_kJ_per_mol": {"298 K": 36, "500 K": -4, "700 K": -43}, "D3(BJ)_dispersion's_part_of_PBE0's_value_kJ_per_mol": 21.9}, "ceilings_on_the_rate": {"method": "A rough ceiling, as no path was searched: the equilibrium constant, times the rate at which the two products would rejoin if every collision of hard spheres 5 Å across did so, and at most kT/h. A barrier to rejoining, a change of spin or the need to line up makes the real rate lower, perhaps by powers of ten. It's the forward rate alone, in the high-pressure limit, so a small molecule at a reactor's pressure can be far slower, and a surface far faster. The rates aren't checked against measurements, and an error of 10 kJ/mol changes one 8-fold at 300 °C. The methods share their entropies, whose error can be tenfold too, and isn't in the spread.", "200 °C": {"log10_of_the_rate_per_s": {"ωB97M-V": 9.1, "PBE0-D3(BJ)": 8.9, "r²SCAN-D4": 9.0, "ωB97M(2)": 8.9, "CCSD(T)": 9.0}, "spread_across_methods_in_powers_of_ten": 0.2, "in_ωB97M-V": {"set_by": "the products' parting", "ΔH_kJ_per_mol": 88, "log10_of_the_prefactor_of_exp(−ΔH/RT)_per_s": 18.7}}, "300 °C": {"log10_of_the_rate_per_s": {"ωB97M-V": 10.9, "PBE0-D3(BJ)": 10.7, "r²SCAN-D4": 10.8, "ωB97M(2)": 10.7, "CCSD(T)": 10.8}, "spread_across_methods_in_powers_of_ten": 0.2, "in_ωB97M-V": {"set_by": "the products' parting", "ΔH_kJ_per_mol": 86, "log10_of_the_prefactor_of_exp(−ΔH/RT)_per_s": 18.7}}, "400 °C": {"log10_of_the_rate_per_s": {"ωB97M-V": 12.1, "PBE0-D3(BJ)": 12.0, "r²SCAN-D4": 12.1, "ωB97M(2)": 12.0, "CCSD(T)": 12.1}, "spread_across_methods_in_powers_of_ten": 0.1, "in_ωB97M-V": {"set_by": "the products' parting", "ΔH_kJ_per_mol": 84, "log10_of_the_prefactor_of_exp(−ΔH/RT)_per_s": 18.6}}}, "species": [{"species": "[GaCl2I]2", "name": "dichloroiodogallium dimer", "formula": "Cl4Ga2I2", "spin": "singlet", "starts_relaxed": {"by the learned potential": 48, "by DFT, until clearly higher": 7}, "in_PBE0-D3(BJ)": {"bonds_to_the_centre": [{"ligand": "Cl", "count": 2, "binds": "bridging", "distances_Å": {"Ga–Cl": [2.324, 2.326]}, "sum_of_those_bonds'_orders": 1.1, "ligand's_intrinsic_charge_e": -0.19}, {"ligand": "Cl", "count": 2, "distances_Å": {"Ga–Cl": 2.116}, "bond_order": 0.96, "relaxed_force_constant_N_per_m": 255, "ligand's_intrinsic_charge_e": -0.29}, {"ligand": "I", "count": 2, "distances_Å": {"Ga–I": 2.452}, "bond_order": 1.11, "relaxed_force_constant_N_per_m": 182, "ligand's_intrinsic_charge_e": -0.09}], "angles_degrees": {"Cl–Ga–Cl": [90, 108], "Cl–Ga–I": [111, 124]}, "distance_between_the_centres_Å": 3.276, "bond_order_between_the_centres": 0.03, "centre's_charge_e": {"intrinsic": 0.57, "Bader": 1.47}, "dipole_moment_D": 1.47, "highest_filled_level_eV": -8.22, "orbital_gap_eV": 5.87, "zero_point_energy_kJ_per_mol": 19.9, "entropy_at_298_K_J_per_mol_K": 521, "strongest_harmonic_infrared_bands_[cm⁻¹,km/mol]": [[254, 15], [278, 208], [302, 45], [319, 11], [437, 133]], "atoms_Å": "Ga 0.000 0.000 0.000; Cl 0.959 1.614 -1.373; Cl -0.035 -1.827 -1.066; I -1.925 0.925 1.204; Ga 2.794 1.710 0.051; Cl 1.891 0.006 1.352; Cl 4.465 0.926 -0.984; I 2.814 3.826 1.292"}}, {"species": "GaCl2I", "name": "dichloroiodogallium", "formula": "Cl2GaI", "spin": "singlet", "starts_relaxed": {"by the learned potential": 16, "by DFT, until clearly higher": 3}, "in_PBE0-D3(BJ)": {"bonds_to_the_centre": [{"ligand": "Cl", "count": 2, "distances_Å": {"Ga–Cl": 2.111}, "bond_order": 0.98, "relaxed_force_constant_N_per_m": 259, "ligand's_intrinsic_charge_e": -0.28}, {"ligand": "I", "count": 1, "distances_Å": {"Ga–I": 2.443}, "bond_order": 1.14, "relaxed_force_constant_N_per_m": 187, "ligand's_intrinsic_charge_e": -0.08}], "angles_degrees": {"Cl–Ga–Cl": [118], "Cl–Ga–I": [121]}, "centre's_charge_e": {"intrinsic": 0.65, "Bader": 1.44}, "dipole_moment_D": 1.01, "highest_filled_level_eV": -8.31, "orbital_gap_eV": 5.99, "zero_point_energy_kJ_per_mol": 8.6, "entropy_at_298_K_J_per_mol_K": 352, "strongest_harmonic_infrared_bands_[cm⁻¹,km/mol]": [[120, 13], [244, 14], [417, 71], [455, 82]], "atoms_Å": "Ga 0.000 0.000 0.000; Cl -0.526 -0.044 -2.044; Cl 1.555 1.300 0.591; I -1.154 -1.408 1.629"}}], "notes_on_the_results": {"remarks": ["The dimer is bridged by 2 Cl."]}, "run_times": ["search over shapes, conformers and spins, with the learned potential OrbMol-v2, 2 runs (4 to 8 atoms): 13 to 93 s each on 4 vCPUs (AMD EPYC).", "PBE0-D3(BJ) relaxations and vibrations, in the DFT code (8 atoms): 1,474 s on 8 vCPUs (AMD EPYC).", "single points in four functionals, with PBE0's charges and bond orders, in the DFT code (8 atoms): 149 s on 8 vCPUs (AMD EPYC).", "PBE0-D3(BJ) relaxations and vibrations, in the DFT code (4 atoms): 232 s on 4 vCPUs (AMD EPYC).", "single points in four functionals, with PBE0's charges and bond orders, in the DFT code (4 atoms): 67 s on 4 vCPUs (AMD EPYC).", "PBE0 single points without and with spin–orbit coupling, in the DFT code (8 atoms): 30 s on 8 vCPUs (AMD EPYC).", "CCSD(T) in a triple-zeta basis, and MP2 in a quadruple-zeta one, in the DFT code (8 atoms): 244 s on 32 vCPUs (AMD EPYC).", "PBE0 single points without and with spin–orbit coupling, in the DFT code (4 atoms): 12 s on 4 vCPUs (AMD EPYC).", "CCSD(T) in a triple-zeta basis, and MP2 in a quadruple-zeta one, in the DFT code (4 atoms): 27 s on 8 vCPUs (AMD EPYC)."]}